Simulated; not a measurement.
{"material": "amorphous SiO₂/largely crystalline HfO₂ with an oxide layer of 50% Ce and 50% Sn", "family": "dipole layers between amorphous silica and largely crystalline hafnia", "design": {"dopant": "Sn", "codopant": "Ce", "share": 50}, "added_cations_1e14_per_cm2": {"Ce": 3.63, "Sn": 3.63}, "method": "Learned potentials made this structure. NEP89 quenched the two films, and PET-MAD relaxed them, and then, with every mass set to 25 u, melted the middle of the stack at 5000 K, held it at 3200 K for 4.5 ps, cooled it to 1400 K in 9 ps and then to 100 K, and relaxed it. r²SCAN at 500 eV (PAW, Γ point, dipole correction) then relaxed it for up to 12 steps, towards 0.12 eV/Å. Atoms tagged 0 stayed where the potentials put them, and those tagged 2 moved as one body. The undoped stacks' and crystalline oxides' values were calculated beforehand in the DFT code, with the same PAW files. A threshold shift is the vacuum step of a blank, which is the same stack with a layer of HfO₂, less this stack's.", "check_against_measurements": "This method missed its check: for six elements, differences between mean shifts were 0.32 V off, where 0.25 was allowed and predicting no change gives 0.44. That supports a large change's direction, and not its size. The other quantities are unchecked. No measured shift was compared for Ce. No measured shift was compared for Sn.", "limits": "There is no silicon channel, gate metal or fixed charge, and the layer was put at the interface by hand. The potentials have no explicit long-range electrostatics. PET-MAD's energies favour large dipoles more than r²SCAN's do, so it probably exaggerates differences between layers. The slab's free faces can set its gap. The melt's height is fixed by an assumed volume for each oxide, which the added thickness mostly repeats.", "note": "This is one small glass. Its step scatters from glass to glass by 0.6 to 1.2 V, depending on the layer, so only the mean of many is a prediction. A state's shares are as the DFT code divides it among the atoms, and another division would give other shares.", "zero_of_the_shifts": "The blank only adds HfO₂ to HfO₂, which should shift nothing, yet its vacuum step lies 0.26 ± 0.05 V from that of the stack with no layer, for an unknown cause. So the zero of these shifts is unsure by about that much, and those from the blank were mostly more negative than the measured ones.", "threshold_shift_of_all_cells_V": {"mean": -0.331, "standard_error": 0.055, "cells": 119, "mean_from_the_stack_with_no_layer": -0.073}, "r2SCAN": {"vacuum_step_hafnia_less_silica_eV": -1.872, "slab_gap_eV": 1.343, "highest_filled_state_shares": {"O": 0.95, "Si": 0.0, "Hf": 0.05, "Sn": 0.0, "Ce": 0.0}, "lowest_empty_state_shares": {"O": 0.03, "Si": 0.0, "Hf": 0.0, "Sn": 0.0, "Ce": 0.96}, "threshold_shift_V": 0.313, "largest_force_left_eV_per_angstrom": 0.078, "dopants": {"Ce": {"effective_coordination_number": 4.99, "oxygen_bond_angstrom": 2.234, "share_of_its_oxygens_on_Si": 0.3, "share_of_its_oxygens_on_Hf": 0.65}, "Sn": {"effective_coordination_number": 5.12, "oxygen_bond_angstrom": 2.042, "share_of_its_oxygens_on_Si": 0.29, "share_of_its_oxygens_on_Hf": 0.59}}, "Si_O_Si_bridges": 41, "oxygens_on_one_Si": 14, "O_O_bonds": 0}, "structure_from_the_learned_potentials": {"cell_angstrom": [10.5, 10.5, 29.0], "elements": "O O Si O O O O Si Si O O Si O O O Si O O Si Si Si O O Si O O O Si O O Si Si O O O O O Si Si O O O Si Si O O Si O O Si O O O O O O O O O Si O Si Si O O O O Si Si O O Si O Hf O Hf O Hf Hf O O Hf Hf O O O O Hf O O O O O O O Hf O Hf O Hf O Hf O O Hf O O Hf O O O Hf O Hf O O O O O Hf O O O Hf O O O O Hf Hf O Hf Hf Hf O O O Hf O O O O O Hf Sn O Sn O Ce O O Ce O Ce O O O O O O Sn O O Sn Ce O O O", "tags": "011101000101001110010010000011001100010010101110111010100001101011110111112211121121222211222112111112122111222222221111121112121221121222211222111111111111111111111111", "positions_angstrom": [[2.293, 9.936, 6.984], [6.458, 10.302, 10.543], [8.333, 1.542, 17.393], [3.414, 4.838, 10.974], [10.026, 10.475, 7.189], [7.492, 8.308, 12.209], [7.614, 9.796, 5.88], [3.198, 8.731, 6.39], [0.568, 2.601, 8.457], [5.305, 9.772, 15.082], [9.346, 1.275, 5.092], [4.46, 8.985, 13.955], [1.461, 1.271, 8.465], [9.196, 4.045, 5.224], [5.392, 3.35, 11.807], [6.857, 6.566, 9.466], [5.019, 8.963, 12.427], [6.15, 9.936, 8.036], [1.002, 10.329, 7.884], [6.866, 3.968, 11.389], [3.392, 6.002, 7.266], [3.493, 7.612, 7.543], [7.288, 4.604, 12.833], [0.441, 7.893, 5.59], [5.853, 1.203, 6.074], [0.282, 7.858, 7.231], [1.754, 5.787, 7.333], [6.083, 5.442, 6.532], [8.382, 7.225, 9.577], [4.133, 0.222, 9.585], [0.398, 6.431, 8.042], [9.341, 2.633, 6.013], [6.833, 5.136, 10.275], [3.338, 2.507, 10.005], [2.081, 8.043, 5.318], [0.166, 2.857, 6.915], [4.703, 9.292, 5.908], [3.038, 4.03, 9.553], [6.062, 10.117, 6.42], [10.09, 9.16, 5.008], [0.868, 1.036, 14.178], [6.029, 2.026, 8.535], [4.012, 4.128, 12.372], [9.2, 10.286, 5.784], [0.702, 9.44, 9.177], [1.486, 3.838, 9.053], [0.336, 10.037, 10.627], [9.614, 5.577, 7.446], [10.211, 2.746, 12.036], [3.197, 1.019, 10.666], [9.759, 2.622, 9.373], [6.267, 6.156, 7.975], [2.756, 3.334, 13.053], [4.55, 5.86, 6.065], [10.329, 8.632, 11.325], [10.116, 6.56, 5.078], [7.469, 5.895, 5.758], [5.995, 3.833, 6.535], [8.076, 2.392, 6.993], [5.712, 0.459, 9.219], [1.714, 0.332, 11.03], [9.087, 5.544, 5.869], [9.311, 2.152, 10.85], [3.85, 4.76, 8.236], [4.747, 4.812, 13.707], [9.481, 6.246, 11.773], [5.914, 7.678, 10.202], [9.72, 7.251, 10.565], [6.465, 2.39, 7.018], [7.776, 2.682, 10.998], [0.412, 6.648, 9.614], [6.234, 8.852, 11.337], [6.146, 4.58, 20.175], [8.326, 1.942, 20.233], [4.698, 0.502, 21.982], [8.19, 1.764, 23.561], [3.865, 1.036, 12.116], [0.986, 7.286, 20.272], [1.506, 2.804, 19.833], [6.436, 2.915, 23.99], [9.438, 7.949, 14.88], [1.157, 1.713, 16.609], [9.936, 4.35, 22.459], [6.158, 3.966, 16.203], [4.698, 5.752, 21.977], [9.943, 0.473, 23.935], [1.187, 0.507, 21.978], [4.692, 7.011, 23.558], [1.464, 8.499, 18.714], [9.739, 4.856, 14.019], [9.946, 8.165, 23.988], [8.194, 8.48, 22.175], [4.695, 8.479, 22.17], [2.948, 7.102, 20.289], [9.597, 1.649, 16.441], [4.691, 1.764, 23.561], [4.55, 4.863, 18.052], [3.582, 8.462, 18.781], [9.94, 8.836, 20.283], [4.452, 5.686, 19.893], [7.303, 6.448, 15.466], [1.188, 1.765, 23.56], [6.458, 9.655, 20.334], [1.187, 3.231, 22.168], [1.19, 7.015, 23.555], [2.846, 4.406, 20.338], [8.026, 2.351, 14.233], [6.329, 3.332, 14.32], [6.447, 0.474, 23.933], [4.69, 3.226, 22.166], [2.94, 5.722, 23.92], [9.943, 9.602, 22.462], [8.186, 5.757, 21.978], [2.939, 4.345, 22.456], [8.188, 3.23, 22.17], [1.182, 5.755, 21.975], [7.903, 6.394, 18.358], [0.834, 3.315, 15.283], [3.324, 9.706, 20.341], [8.877, 6.916, 16.642], [0.22, 6.004, 16.471], [2.94, 8.162, 23.986], [3.151, 6.941, 17.456], [4.654, 0.76, 19.816], [4.532, 10.044, 17.995], [6.441, 5.722, 23.934], [0.604, 5.766, 19.151], [6.44, 8.164, 23.992], [5.023, 0.766, 16.354], [6.446, 9.597, 22.464], [8.198, 0.507, 21.98], [10.49, 9.796, 18.385], [6.034, 3.506, 18.354], [6.439, 4.349, 22.461], [6.369, 2.012, 20.093], [9.938, 2.916, 23.988], [2.94, 0.473, 23.928], [8.192, 7.012, 23.562], [2.939, 2.914, 23.986], [1.448, 7.147, 14.025], [8.742, 0.59, 18.754], [1.193, 8.482, 22.164], [9.937, 5.723, 23.93], [2.944, 9.598, 22.461], [1.828, 5.415, 17.6], [9.978, 3.072, 20.42], [9.924, 2.703, 13.98], [2.727, 5.056, 15.752], [7.529, 8.024, 19.544], [6.976, 1.054, 16.728], [9.561, 0.528, 10.812], [8.218, 6.647, 13.402], [1.647, 3.422, 17.89], [4.788, 5.929, 15.851], [5.335, 7.41, 19.185], [3.088, 1.811, 20.258], [2.99, 1.276, 15.91], [0.92, 1.124, 18.612], [8.057, 2.911, 18.287], [0.785, 10.001, 16.51], [2.972, 1.437, 13.831], [4.372, 7.465, 14.548], [4.972, 1.92, 14.539], [1.045, 5.309, 14.672], [0.823, 9.048, 14.513], [8.95, 8.634, 17.665], [4.787, 2.034, 18.076], [2.968, 9.723, 13.961]]}, "structure_after_r2SCAN": {"cell_angstrom": [10.5, 10.5, 29.0], "elements": "O O Si O O O O Si Si O O Si O O O Si O O Si Si Si O O Si O O O Si O O Si Si O O O O O Si Si O O O Si Si O O Si O O Si O O O O O O O O O Si O Si Si O O O O Si Si O O Si O Hf O Hf O Hf Hf O O Hf Hf O O O O Hf O O O O O O O Hf O Hf O Hf O Hf O O Hf O O Hf O O O Hf O Hf O O O O O Hf O O O Hf O O O O Hf Hf O Hf Hf Hf O O O Hf O O O O O Hf Sn O Sn O Ce O O Ce O Ce O O O O O O Sn O O Sn Ce O O O", "tags": "011101000101001110010010000011001100010010101110111010100001101011110111112211121121222211222112111112122111222222221111121112121221121222211222111111111111111111111111", "positions_angstrom": [[2.293, 9.936, 6.984], [6.391, 10.348, 10.532], [8.378, 1.589, 17.136], [3.395, 4.873, 10.918], [10.026, 10.475, 7.189], [7.474, 8.393, 12.132], [7.614, 9.796, 5.88], [3.198, 8.731, 6.39], [0.568, 2.601, 8.457], [5.249, 9.734, 14.908], [9.346, 1.275, 5.092], [4.362, 8.936, 13.823], [1.461, 1.271, 8.465], [9.196, 4.045, 5.224], [5.38, 3.352, 11.679], [6.888, 6.6, 9.427], [4.94, 8.868, 12.308], [6.15, 9.936, 8.036], [1.002, 10.329, 7.884], [6.859, 3.96, 11.287], [3.392, 6.002, 7.266], [3.493, 7.612, 7.543], [7.272, 4.572, 12.74], [0.441, 7.893, 5.59], [5.853, 1.203, 6.074], [0.282, 7.858, 7.231], [1.754, 5.787, 7.333], [6.083, 5.442, 6.532], [8.408, 7.272, 9.554], [4.086, 0.224, 9.469], [0.398, 6.431, 8.042], [9.341, 2.633, 6.013], [6.886, 5.176, 10.238], [3.338, 2.519, 9.971], [2.081, 8.043, 5.318], [0.166, 2.857, 6.915], [4.703, 9.292, 5.908], [3.02, 4.038, 9.524], [6.062, 10.117, 6.42], [10.09, 9.16, 5.008], [0.861, 1.052, 14.014], [6.029, 2.026, 8.535], [4.007, 4.115, 12.269], [9.2, 10.286, 5.784], [0.687, 9.449, 9.178], [1.463, 3.846, 9.055], [0.331, 10.065, 10.617], [9.614, 5.577, 7.446], [10.183, 2.834, 11.972], [3.193, 1.016, 10.583], [9.742, 2.585, 9.337], [6.267, 6.156, 7.975], [2.779, 3.268, 12.9], [4.55, 5.86, 6.065], [10.35, 8.657, 11.335], [10.116, 6.56, 5.078], [7.469, 5.895, 5.758], [5.995, 3.833, 6.535], [8.076, 2.392, 6.993], [5.681, 0.475, 9.186], [1.704, 0.366, 11.01], [9.087, 5.544, 5.869], [9.296, 2.165, 10.822], [3.85, 4.76, 8.236], [4.741, 4.796, 13.598], [9.481, 6.275, 11.757], [5.923, 7.702, 10.134], [9.741, 7.276, 10.551], [6.465, 2.39, 7.018], [7.751, 2.67, 10.908], [0.433, 6.665, 9.613], [6.194, 8.878, 11.267], [6.177, 4.648, 19.951], [8.385, 1.97, 19.984], [4.745, 0.582, 21.726], [8.237, 1.844, 23.304], [3.92, 0.965, 12.005], [1.047, 7.36, 20.05], [1.55, 2.83, 19.616], [6.483, 2.995, 23.733], [9.376, 7.936, 14.706], [1.183, 1.753, 16.397], [9.983, 4.43, 22.202], [6.274, 3.936, 15.992], [4.744, 5.832, 21.72], [9.99, 0.554, 23.679], [1.234, 0.587, 21.721], [4.739, 7.092, 23.302], [1.517, 8.54, 18.455], [9.584, 4.849, 14.044], [9.993, 8.245, 23.731], [8.24, 8.56, 21.918], [4.742, 8.559, 21.913], [3.0, 7.188, 20.136], [9.61, 1.773, 16.134], [4.738, 1.844, 23.304], [4.689, 4.861, 17.802], [3.614, 8.514, 18.595], [9.991, 8.899, 20.051], [4.477, 5.741, 19.609], [7.181, 6.534, 15.351], [1.235, 1.845, 23.303], [6.514, 9.736, 20.088], [1.234, 3.311, 21.912], [1.236, 7.095, 23.298], [2.867, 4.472, 20.063], [7.998, 2.208, 13.983], [6.357, 3.25, 14.146], [6.494, 0.554, 23.676], [4.737, 3.306, 21.91], [2.986, 5.802, 23.664], [9.99, 9.682, 22.205], [8.233, 5.838, 21.721], [2.986, 4.425, 22.199], [8.234, 3.31, 21.914], [1.229, 5.835, 21.718], [7.89, 6.373, 18.17], [0.902, 3.359, 15.06], [3.359, 9.78, 20.104], [8.821, 6.926, 16.469], [0.175, 6.055, 16.313], [2.987, 8.242, 23.73], [3.223, 6.821, 17.463], [4.714, 0.818, 19.57], [4.591, 10.06, 17.787], [6.488, 5.802, 23.678], [0.569, 5.831, 18.977], [6.487, 8.244, 23.735], [5.055, 0.762, 16.158], [6.493, 9.677, 22.207], [8.245, 0.587, 21.723], [10.514, 9.819, 18.143], [6.123, 3.519, 18.147], [6.486, 4.429, 22.204], [6.429, 2.076, 19.843], [9.985, 2.996, 23.731], [2.987, 0.553, 23.672], [8.239, 7.092, 23.306], [2.986, 2.994, 23.73], [1.338, 7.161, 13.784], [8.81, 0.637, 18.469], [1.239, 8.562, 21.908], [9.984, 5.803, 23.674], [2.99, 9.678, 22.205], [1.765, 5.445, 17.426], [10.024, 3.081, 20.186], [9.877, 2.705, 13.915], [2.647, 5.178, 15.574], [7.564, 8.038, 19.339], [7.022, 1.065, 16.499], [9.556, 0.54, 10.851], [8.088, 6.661, 13.281], [1.643, 3.456, 17.675], [4.787, 5.871, 15.686], [5.387, 7.476, 18.978], [3.146, 1.866, 20.007], [2.994, 1.246, 15.744], [0.953, 1.142, 18.38], [8.14, 2.955, 18.039], [0.689, 10.026, 16.254], [2.959, 1.395, 13.669], [4.234, 7.442, 14.445], [4.96, 1.892, 14.372], [0.944, 5.364, 14.508], [0.699, 9.09, 14.223], [8.931, 8.627, 17.5], [4.844, 2.066, 17.833], [2.884, 9.695, 13.805]]}, "run_times": ["melt and quench of 2 cells with the learned potential PET-MAD, 64 runs (168 atoms): 2,200 to 5,643 s each on 4 vCPUs (AMD EPYC, Intel Xeon).", "r²SCAN relaxation, 127 runs (168 atoms): 482 to 7,716 s each on 16 vCPUs (AMD EPYC, Intel Xeon).", "HSE06 single point, 4 runs (168 atoms): 494 to 1,278 s each on 16 vCPUs (AMD EPYC, Intel Xeon)."]}